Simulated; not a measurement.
{"formula": "Ca2AsP", "space_group": "P3m1", "property": "effective masses", "method": {"name": "r²SCAN+rVV10 without spin–orbit coupling or phonons, as the bare bands' conductivity masses, averaged over each edge's carriers at 300 K", "program": "The DFT code and BoltzTraP2 26.3.1"}, "notes": ["A carrier's mass is the harmonic mean over directions.", "The distance to the next band is the least at one k-point, among the states within 0.1 eV of the edge.", "Spin–orbit coupling splits a degenerate valence top, and can make the holes' density-of-states mass lighter."], "caution": "Some of these results are doubtful; see the notes after them.", "structure": {"cell": {"a": 4.504, "c": 5.681}, "sites": [["Ca", "1a", 0, 0, 0], ["Ca", "1b", "1/3", "2/3", 0.4868], ["As", "1c", "2/3", "1/3", 0.7154], ["P", "1c", "2/3", "1/3", 0.2746]], "relaxed_in": "r²SCAN+rVV10", "starting_structure": "a calculated one from the Alexandria database"}, "values": {"electron_mass_mₑ": 0.18, "electron_masses_by_direction_mₑ": {"in the ab plane": 2.0, "along c": 0.066}, "electron_density_of_states_mass_mₑ": 0.57, "effective_density_of_conduction_states_at_300_K_per_cm3": 1.1e+19, "conduction_bottom_at": "A", "distance_to_the_next_conduction_band_eV": 2.48, "hole_mass_mₑ": 0.54, "hole_masses_by_direction_mₑ": {"in the ab plane": 0.64, "along c": 0.42}, "hole_density_of_states_mass_mₑ": 0.85, "effective_density_of_valence_states_at_300_K_per_cm3": 2e+19, "valence_top_at": "Γ", "distance_to_the_next_valence_band_eV": 0.0}, "ground_state": {"method": "r²SCAN+rVV10", "program": "dft", "energy_above_hull_meV_per_atom": 38, "magnetic_order": "none"}, "notes_on_the_results": {"notes": ["Two bands meet at the valence top, to within 5 meV.", "The gap of these bands, 0.17 eV, is well under HSE06's with spin–orbit coupling, 0.47, so a light band's mass is probably too light.", "The remaining notes are on the crystal's structure and ground state.", "Another structure of this formula, one from Alexandria in space group P-6m2, lies 21 meV per atom below the crystal.", "In r²SCAN+rVV10, a gap as narrow as this crystal's is often half the real one, or less."], "on_the_method": {"known_error": "These bands' gap is far from HSE06's, which our tests don't cover, and a light band's mass can then be off by a factor of two or more."}}, "run_times": {"this_property": ["r²SCAN+rVV10 single point with band energies, 6 runs (4 atoms, 288 k-points): from 12 s (bands at 62 k-points) to 18 s (bands at 320 k-points) on 4 vCPUs (AMD EPYC), summing to 94 s.", "BoltzTraP2, band interpolation and Boltzmann transport (4 atoms, 3 bands, 712 irreducible k-points): 32 s on 4 vCPUs (Intel Xeon).", "Together these used 8.4 vCPU-minutes."]}}